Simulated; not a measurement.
{"property": "XPS core-level shifts at a defect", "host": "α-quartz SiO₂", "formula": "SiO2", "space_group": "P3_221", "defect": "Zr on a site of Si next to an interstitial O", "symbol": "Zr_Si–O_i(-2)", "charge": -2, "series": ["Core-level shifts of Zr in α-quartz SiO₂", "Core-level shifts of the host's atoms around a guest on a site of Si next to an interstitial O in α-quartz SiO₂"], "method": "Every value is calculated by DFT, and not measured, in the plane-wave PAW program VASP 6.6.1. The cell has 144 sites, on a lattice from r²SCAN in our DFT code, with one mean-value k-point, a cutoff of 410 eV and the PAW files O, Si_GW and Zr_sv. The start is the lowest state of this charge in an earlier search of many sites, shapes and spins, in r²SCAN and HSE06. Its relaxation is in the meta-GGA r²SCAN, as a closed shell. That state's bonds, charges and core levels are used to choose at most three atoms, within 5.5 Å of the defect. On that structure, r²SCAN, the screened hybrid HSE06 and the GGA PBEsol give each one's binding energy as the difference of two total energies (ΔSCF), without and with a whole core hole. Its electron leaves the cell, the valence electrons relax, and the atoms and the other core electrons are held. The hole has no spin, and there is no spin–orbit coupling. Such an energy holds a constant of the PAW file, so only its shift is given, from a reference in the same supercell. Our own code aligns each cell with the perfect one by its far atoms' core levels, and takes out the potential of a charged defect's images, as Kumagai and Oba's point charges (Phys. Rev. B 89, 195205) in the crystal's calculated static permittivity. Bader charges are from critic2, with the smooth valence density summed in the whole density's basins, so they can differ from all-electron ones. The warm-ups start from neutral atoms' density, which in a charged cell draws a harmless warning from VASP's mixer (BRMIX).", "definitions": "A positive shift is to a higher binding energy. It's that between two peaks of one sample, with one Fermi level, in the limit of few defects. A defect that moves the Fermi level also moves all the peaks together, which isn't counted. A charged defect's own potential is counted, with no screening by free carriers or by a nearby defect of the other sign. The initial-state part is from the Kohn–Sham core level in the ground state, and the screening part is the rest, which is negative where the electrons screen the hole better than at the reference. The final state is the one that an SCF with a closed shell reached, and there are no satellites, widths or intensities. Few atoms lie beside a dilute defect, so a shift doesn't show that its peak could be seen. A small v is a vacancy.", "lab_check": "This method missed its lab check, whose mark was a mean miss of 25%. On 36 shifts of a host's atom with one or two known bonds changed, r²SCAN's mean miss was 0.63 eV, or 56% of the measured shifts' mean size (59% in HSE06 and 52% in PBEsol). Of the 34 that were measured at 0.3 eV or more, it gave 33 the right sign and 1 almost no shift, but it gave the smaller shift of Si–H in silicon the wrong sign. All are lines of O, C, Si, Ge or As, so no metal's line was checked, and none was measured at a lone defect in a bulk crystal. They are of the same bond at a surface, at an interface or in a film, where its strain, screening and charge differ. Our shift was too large in 13 of the 14 where our defect was charged (mostly O–H), and too small in 15 of the 22 where it was neutral. On 6 shifts between two forms of a guest, mostly in heavily doped or implanted samples, r²SCAN's mean miss was 2.55 eV (89%), with every sign right. Most of that miss is from two shifts in SiO₂ between forms of opposite charge, which it made about 2.5 times too large.", "known_error": "In our tests in r²SCAN, a cell about twice as large moved 35 shifts at 16 charged defects by a mean 0.02 eV (1.5% of their mean size) and at most 0.08, and 12 shifts at 6 neutral ones by a mean 0.04 eV (6%) and at most 0.15, at a deep defect in silicon. A cutoff of 600 eV with harder PAW files for the light elements moved 20 shifts by a mean 0.01 eV (0.7%). Like atoms' core levels in the perfect cells differ by up to 0.04 eV, and mostly by under 0.01, so a shift of under 0.1 eV means little. Searching 61 defects again, with three times the random moves, found a lower state at 7 of their 183 stable charges (4%).", "notes": ["In our tests on a few gas molecules, the frozen core of this PAW file for Si made Si 2p shifts about 10% larger than all-electron ΔSCF's in PySCF with bonds to F or Cl, and about 20% with bonds to O."], "lines": [{"line": "Zr 3d", "atom": "Zr3", "which": "the defect's own Zr", "neighbours_in_r²SCAN": "5 O at 1.96 to 2.04 Å", "Bader_charge_in_r²SCAN_e": 2.68, "against": "the line of Zr_Si(0) in the same crystal", "shift_eV": {"r²SCAN": -2.43, "HSE06": -2.44, "PBEsol": -2.4}, "agreement_between_methods": "The three methods agree on the sign. They span 0.04 eV, or 2% of their mean size.", "parts_in_r²SCAN_eV": {"initial_state": -2.36, "screening": -0.07}, "alignment_and_images_included_in_r²SCAN_eV": -1.31, "reference_sites_in_r²SCAN": [{"neighbours": "4 O at 1.93 to 1.94 Å", "Bader_charge_e": 2.63}]}, {"line": "O 1s", "atom": "O4", "which": "part of the defect itself, on no site of O's own or sharing one", "neighbours_in_r²SCAN": "1 Si at 1.71 Å and 1 Zr at 1.96 Å", "Bader_charge_in_r²SCAN_e": -1.44, "against": "the line of O in the perfect crystal", "shift_eV": {"r²SCAN": -4.74, "HSE06": -4.74, "PBEsol": -4.57}, "agreement_between_methods": "The three methods agree on the sign. They span 0.17 eV, or 4% of their mean size.", "parts_in_r²SCAN_eV": {"initial_state": -3.81, "screening": -0.93}, "alignment_and_images_included_in_r²SCAN_eV": -1.23, "reference_sites_in_r²SCAN": [{"neighbours": "2 Si at 1.61 to 1.62 Å", "Bader_charge_e": -1.62}]}, {"line": "Si 2p", "atom": "Si7", "which": "the Si whose bonds the defect changes most, or one of several such, which is on or near a site of its own, 1.7 Å from the nearest part of the defect", "neighbours_in_r²SCAN": "5 O at 1.68 to 1.78 Å", "Bader_charge_in_r²SCAN_e": 3.24, "against": "the line of Si in the perfect crystal", "shift_eV": {"r²SCAN": -2.19, "HSE06": -2.22, "PBEsol": -2.17}, "agreement_between_methods": "The three methods agree on the sign. They span 0.05 eV, or 2% of their mean size.", "parts_in_r²SCAN_eV": {"initial_state": -1.9, "screening": -0.29}, "alignment_and_images_included_in_r²SCAN_eV": -1.17, "reference_sites_in_r²SCAN": [{"neighbours": "4 O at 1.61 to 1.62 Å", "Bader_charge_e": 3.23}]}], "structure_in_r²SCAN": {"shape": "One O lies between the sites, with 1 Si at 1.57 Å and 1 Zr at 2.03 Å. One O lies between the sites, with 2 Si at 1.62 to 1.64 Å. One Zr lies 0.54 Å from a 4-fold site of Si, with 5 O at 1.96 to 2.04 Å. One O lies between the sites, with 1 Si at 1.71 Å and 1 Zr at 1.96 Å. A 2-fold site of O is empty, 1.52 Å from the O, 1.05 Å from the O and 3.45 Å from the Zr. A 2-fold site of O is empty, 1.36 Å from the O, 3.50 Å from the O and 1.20 Å from the Zr. The two empty sites are 2.65 Å apart.", "largest_force_eV_per_Å": 0.02, "triplet_above_the_closed_shell_at_this_structure_and_k_point_eV": 5.64, "nearest_and_most_shifted_atoms": {"columns": "atom, x, y and z (Å from the defect's middle), Bader charge (e), and initial-state shift (eV; O 1s, Si 2p and Zr 3d) from its own site in the perfect crystal, or for one of the defect's own atoms from its reference", "rows": ["O1 -0.139 0.584 0.090 -1.50 -3.24", "O2 0.891 1.328 -2.063 -1.61 -1.76", "Zr3 -1.209 -0.693 1.252 +2.68 -2.36", "O4 0.443 -1.735 1.395 -1.44 -3.81", "Si5 1.019 0.182 -0.893 +3.21 -2.14", "Si6 -0.528 1.861 -2.632 +3.22 -1.41", "Si7 1.480 -2.264 2.652 +3.24 -1.90", "O8 -1.540 0.615 2.715 -1.48 -2.33", "O9 -2.392 -2.223 1.888 -1.52 -2.79", "O10 -2.662 -0.218 -0.098 -1.51 -3.07", "O11 -1.381 2.834 -1.667 -1.62 -1.26", "O12 0.783 -1.178 3.722 -1.62 -2.16", "O13 0.878 -3.836 2.522 -1.61 -2.18", "O14 2.842 -1.797 1.773 -1.60 -2.28", "O15 0.787 -1.243 -1.674 -1.62 -1.54", "O16 -0.129 2.666 -3.972 -1.62 -1.41", "O17 2.548 -2.856 3.947 -1.60 -2.75"]}, "references": {"Zr_Si(0)": "One Zr lies on a 4-fold site of Si, with 4 O at 1.93 to 1.94 Å."}, "primitive_cell_Å": ["4.9192 0.0000 0.0000", "-2.4596 4.2602 0.0000", "0.0000 0.0000 5.4160"], "supercell_matrix": [[-2, 1, 0], [-2, -3, 0], [2, 1, 2]], "nearest_image_Å": 13}, "run_times": ["r²SCAN relaxation in VASP, with core levels and a triplet's single point, 2 runs (144 to 145 atoms): 1,239 to 1,370 s each on 16 vCPUs (AMD EPYC, Intel Xeon).", "r²SCAN relaxation of the perfect cell in VASP, with core levels and Bader charges (144 atoms): 271 s on 16 vCPUs (Intel Xeon).", "r²SCAN single point in VASP, and its Bader charges in critic2, 3 runs (144 to 145 atoms): 190 to 381 s each on 16 vCPUs (AMD EPYC, Intel Xeon).", "r²SCAN single points without a core hole and with each, in VASP, from a semilocal warm-up, 4 runs (144 to 145 atoms): 248 to 697 s each on 16 vCPUs (AMD EPYC, Intel Xeon).", "HSE06 single point without a core hole, in VASP, from a semilocal warm-up, 3 runs (144 to 145 atoms): 501 to 883 s each on 16 vCPUs (AMD EPYC).", "HSE06 single point with a core hole, in VASP, from a semilocal warm-up, 6 runs (144 to 145 atoms): 555 to 1,044 s each on 16 vCPUs (AMD EPYC).", "PBEsol single points without a core hole and with each, in VASP, from a semilocal warm-up, 4 runs (144 to 145 atoms): 152 to 497 s each on 16 vCPUs (AMD EPYC).", "PBEsol single point without a core hole, in VASP, from a semilocal warm-up (144 atoms): 74 s on 16 vCPUs (Intel Xeon)."]}